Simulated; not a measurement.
{"formula": "Mg3Al2Si3O12", "space_group": "Ia-3d", "property": "point defect", "of": {"defect": "interstitial H"}, "method": {"name": "r²SCAN supercell at one k-point, searched from several starting structures in PBEsol, corrected for its size, and set against HSE06's band edges", "program": "VASP 6.6.1, with our DFT code for the band edges and the permittivity, and pydefect 0.10.1 for the correction", "known_error": "Hydrogen's levels were 0.07 eV from measured ones on average in eight semiconductors, though in wide gaps it came out deep where a shallow state is also seen; formation energies were 0.5 eV off for Schottky and Frenkel pairs, nearly all in halides, and a like calculation of neutral oxygen vacancies was 0.8 eV off."}, "notes": ["Charges from +1 to −1 were calculated, in a supercell of 80 atoms whose images lie 9.9 Å apart. There, at one mean-value k-point, away from Γ, VASP relaxed ten defect structures with PBEsol, and then, with r²SCAN, the best at each charge that the defect held. A relaxation stops, often at its first step in the second functional, once it is predicted to gain under 4 meV more in the first or 8 meV in the second, and that gain is counted. One that runs out of steps may have up to 50 meV left. The size correction (after Kumagai and Oba) uses a static permittivity of 13.1.", "Only its likeliest places were calculated, so a lower one may have been missed. Only the nearest neighbours are listed, so longer bonds may be left out. HSE06 often makes so wide a gap too narrow, by a few tenths of an eV or, in the widest, by over 2 eV, so levels may lie further from one edge or both than is given, and one just inside the true gap may be missed. The edges' error also passes into the formation energies of charged states, and of those with a shallow or localised carrier.", "The remaining notes are on the crystal's structure and ground state.", "The gap in r²SCAN is typically 20 to 30% too narrow, by our tests."], "values": {"host_band_gap_eV": 7.05, "stable_charges": [1, -1], "transition_levels": [{"charges": "+1/-1", "above_valence_band_eV": 4.85, "below_conduction_band_eV": 2.21}], "formation_energy_with_fermi_level_at_valence_band_top_eV": {"+1": -1.96, "-1": 7.74}, "formation_energy_with_fermi_level_in_mid_gap_eV": 1.57, "growth_for_these_energies": {"favours_the_defect": "most", "chemical_potentials_from_elements_at_0_K_eV": {"H": -0.71}, "in_equilibrium_with": ["H₂ gas at 1000 K and 1 bar"]}}, "structure": {"cell": {"a": 11.449}, "sites": [["Mg", "24c", 0.125, 0, 0.25], ["Al", "16a", 0, 0, 0], ["Si", "24d", 0.375, 0, 0.25], ["O", "96h", 0.033, 0.5506, 0.3467]], "relaxed_in": "r²SCAN", "starting_structure": "a measured one from the Crystallography Open Database"}, "ground_state": {"method": "r²SCAN", "program": "our DFT code", "energy_above_hull_meV_per_atom": 17, "magnetic_order": "none"}, "notes_on_the_results": {"notes": ["Aligned by the mean electrostatic potential, HSE06's valence-band top lies 0.89 eV below r²SCAN's, and its conduction-band bottom 0.14 eV above r²SCAN's, whose gap is 6.03 eV with the supercell's settings. Unless it is said below, a deep level stays put while those edges move, so its depth changes by that edge's shift.", "The level (+1/−1) takes more than one electron at once (negative U), and there the charge 0 lies 1.37 eV higher.", "At a charge of +1, it has 2 O at 1.12 to 1.32 Å. At a charge of −1, it has 2 Si at 1.58 Å.", "With the Fermi level at the valence-band top, the formation energy is 4.26 eV at a charge of 0. By these runs that charge is never stable.", "H₂ is taken as no richer than at 1000 K and 1 bar, and all else is at 0 K. Steam and hydrogen's other gaseous compounds are counted only as solids at 0 K, so in a crystal that hydrogen reduces easily the true formation energy is higher. With the Fermi level less than 1.96 eV above the valence-band top its energy is below zero, so it would form until it had pushed the Fermi level back."]}, "run_times": {"this_property": ["Our DFT code, r²SCAN single point (80 atoms, 3×3×3 k-mesh): 8 s on 16 vCPUs (AMD EPYC).", "Our DFT code, HSE06 single point (80 atoms, 2×2×2 k-mesh): 2.9 min on 16 vCPUs (AMD EPYC).", "Our DFT code, r²SCAN single point with band energies (80 atoms, 3×3×3 k-mesh, bands at 4 k-points): 12 s on 16 vCPUs (AMD EPYC).", "Our DFT code, r²SCAN DFPT Γ-point phonons, permittivity and Born charges with their ground state (80 atoms, 3×3×3 k-mesh, further k-points of its own for the field's response): 2.5 min on 16 vCPUs (AMD EPYC).", "pydefect, finite-size charge corrections, 10 runs: 2 s each on 4 vCPUs (AMD EPYC), summing to 20 s.", "Its runs, timed or not, include those on the perfect crystal, and any on an element, but not those behind its hull of competing phases."]}}